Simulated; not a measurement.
{"formula": "La3GaSi2", "space_group": "Pnma", "property": "altermagnetism and spin splitting", "method": {"name": "r²SCAN", "program": "The DFT code and BoltzTraP2 26.3.1", "known_error": "Its classing of a given order agreed with a second analysis for all 137 antiferromagnets in our tests, and r²SCAN overstated the largest splitting by 40% in the one metal that we set against photoemission (Yang et al., arXiv:2405.12575)."}, "notes": ["In the calculated order, spins are parallel out to 4.28 Å, and opposed in all of the La1–La2 pairs at 4.34 Å and in none at 6.00 Å. An element's sites are numbered as they come in the structure. The real crystal's pattern can be another.", "The remaining notes are on the crystal's structure and ground state.", "r²SCAN can give a metal moments that are too large, or that the real one lacks, and can choose the wrong order."], "structure": {"cell": {"a": 12.257, "b": 4.276, "c": 12.313}, "sites": [["La", "4c", 0.0625, 0.25, 0.1165], ["La", "4c", 0.1902, 0.25, 0.7997], ["La", "4c", 0.3813, 0.25, 0.0616], ["Ga", "4c", 0.1395, 0.25, 0.3621], ["Si", "4c", 0.302, 0.25, 0.4887], ["Si", "4c", 0.4637, 0.25, 0.819]], "relaxed_in": "r²SCAN", "starting_structure": "a calculated one from the Alexandria database"}, "values": {"is_altermagnet": true, "largest_spin_moment_within_a_sphere_μB": 0.19, "wave_type": "d", "mean_splitting_in_the_top_1_eV_of_filled_states_eV": 0.017, "mean_splitting_in_the_bottom_1_eV_of_empty_states_eV": 0.024, "largest_splitting_in_those_filled_states_eV": 0.151, "largest_spin_polarisation_of_a_current_percent": 16, "is_clearly_below_other_sorts_of_order": false, "best_other_order_less_best_altermagnet_meV_per_magnetic_atom": 3.4}, "ground_state": {"method": "r²SCAN", "program": "dft", "energy_above_hull_meV_per_atom": 59, "magnetic_order": "antiferromagnetic"}, "notes_on_the_results": {"notes": ["It is an altermagnet, of d-wave type. No translation or inversion takes one spin's atoms to the other's, but a twofold screw rotation does. So the two spins' bands are split, with a sign that changes across two surfaces through Γ. Of the orders that were searched, the best that isn't an altermagnet lies 4.6 meV per magnetic atom higher. That compares the best order of each sort on the structure and k-points of the search's rougher runs, and so leaves out what each gains by relaxing. An order that alternates from cell to cell is no altermagnet. For each of the 7 distinct ways to double the cell, the one that is most like this order was also run, with no atom moved from this order's own relaxed structure. The lowest of those, which alternates across the (100) planes, lies within 4 meV per magnetic atom of it, which is too close to rank. The energy that is given for the best other order counts the lowest of the doubled cells too.", "The splittings leave out spin–orbit coupling, and are between each band and the same band of the other spin at its k-point. A mean splitting is over a mesh of 251 k-points that is skewed to keep off the planes where symmetry allows no splitting. The largest splitting found in the top 1 eV of the filled states is 0.15 eV, between −0.44 and −0.29 eV from the Fermi level, at a point near k = (0.2, 0.15, 0.22). Bands are paired in order of energy, which understates a splitting where they cross. By BoltzTraP2, at 300 K and with one relaxation time for both spins, a current is polarised by up to 16%, one way along [2 0 3] and the other way along [2 0 −3]. Here k is in the reciprocal axes of the conventional cell."]}, "run_times": {"this_property": ["r²SCAN single point with band energies (24 atoms, 144 k-points, bands at 125 k-points, spin-polarised): 91 s on 16 vCPUs (AMD EPYC).", "BoltzTraP2, band interpolation and Boltzmann transport for one spin (24 atoms, 12 bands, 100 irreducible k-points): 2 s on 16 vCPUs (AMD EPYC).", "r²SCAN single point, 12 runs (spin-polarised): from 43 s (24 atoms, 96 k-points) to 3.8 min (48 atoms, 48 k-points) on 16 vCPUs, summing to 33 min.", "Together these used 9.1 vCPU-hours."]}}